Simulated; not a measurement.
{"formula": "CaCu4ZnGa2", "space_group": "R-3m", "property": "optical response and colour of a metal", "method": {"name": "r²SCAN", "program": "dft", "known_error": "In our tests on 21 metals, its reflectance near 633 nm missed the measured one by 4 percentage points in the median, but by 19 to 28 in copper, TiN and AuAl₂, and in an earlier test by 38 in VN."}, "notes": ["The spectrum is that of independent particles, without local fields or spin–orbit coupling. The free electrons' damping isn't calculated, but taken as 0.1 eV. The transitions between bands are smeared by 0.1 eV, and their lifetimes, which would smooth peaks and dips, are left out.", "A reflectance is a flat surface's at normal incidence, and the colour is that of its mirror reflection in daylight. They and ε are means over polarisations. The film is free-standing and has that mean ε, and the sunlight is AM1.5G. The sphere is far smaller than the wavelength, and a value for a range is a mean over photon energy.", "r²SCAN puts the filled d bands of Cu too high, so any transitions from them begin too low, in a true metal by some tenths of an eV.", "The lowest plasmon is taken as the first energy at which ε₁ rises through zero with an ε₂ under 2, or under 5 if that zero is sharp. The strongest peak of energy loss can lie far higher. Over 8 eV ε₁ often grazes zero, so the plasmon can be many eV wide, and another zero could have counted. Its energy hasn't been tested against measurement."], "structure": {"cell": {"a": 4.121, "c": 25.699}, "sites": [["Ca", "3a", 0, 0, 0], ["Cu", "6c", 0, 0, 0.1335], ["Cu", "6c", 0, 0, 0.4084], ["Zn", "3b", 0, 0, 0.5], ["Ga", "6c", 0, 0, 0.2429]], "relaxed_in": "r²SCAN", "starting_structure": "a calculated one from the Alexandria database"}, "values": {"unscreened_plasma_energy_of_free_electrons_eV": 6.59, "least_unscreened_plasma_energy_over_polarisations_eV": 4.54, "polarisation_of_plasmon_and_onset": "across c", "lowest_plasmon_eV": 13.05, "interband_onset_eV": null, "reflectance_percent": {"450 nm": 48, "550 nm": 76, "633 nm": 82, "650 nm": 82}, "permittivity_at_633_nm": {"ε1": -16, "ε2": 12}, "interband_ε2": {"0.5 eV": 52, "0.75 eV": 27, "1 eV": 32, "1.25 eV": 30, "1.5 eV": 23, "2 eV": 11, "3 eV": 7.7, "5 eV": 4.5}, "plasmonic_quality_−ε1/ε2_at_633_nm": 1.3, "colour_CIELAB": {"L*": 89, "a*": -1, "b*": 22, "C*": 22}, "sunlight_absorbed_by_an_opaque_piece_percent": 26, "daylight_through_a_10_nm_film_percent": 37, "width_of_hyperbolic_range_eV": 0.0, "absorption_of_a_small_sphere_in_water_um2_per_um3": {"400 to 700 nm": 25, "700 to 1350 nm": 2.2}, "mean_interband_ε2_from_800_to_2500_nm": 31}, "ground_state": {"method": "r²SCAN", "program": "dft", "energy_above_hull_meV_per_atom": 112, "magnetic_order": "none"}, "notes_on_the_results": {"notes": ["The free electrons' plasma energy is 6.59 eV (7.4 across c and 4.5 along c). The plasmon is given for light polarised across c, where the crystal conducts best. With the transitions between bands, the lowest plasmon lies at 13.05 eV, where that polarisation's ε₁ rises through zero and ε₂, with the free electrons' part, is 0.66.", "Up to 8 eV, the mean ε₂ of the transitions between bands has a local peak of 10 at 3.5 eV. For light polarised across c, the ε₂ of the transitions between bands is already over 1 at 0.3 eV, the lowest energy that is looked at, so no onset is given. A clear window, in which it stays under 1 just above the plasmon, is looked for only where the plasmon lies under 5 eV.", "At 633 nm, by axis, ε is −17 + 5.2i across c and −15 + 27i along c. Depending on the polarisation, it reflects 87% across c and 70% along c, a contrast of 17 points.", "Between 0.5 and 5 eV, a small sphere of it in water absorbs with its most prominent peak at 2.47 eV, where its cross-section for each volume is 46 μm² per μm³ and ε is −4.1 + 4.2i for the polarisation that absorbs most. By 5 eV that cross-section has risen further, to 120. The sphere's plasmon needs ε₁ near −3.5 and a small ε₂.", "From 0.73 eV to 1.46 eV, ε₁ is negative for one polarisation and positive for another, and that is the widest of several such stretches. But to count as hyperbolic it has to be larger in size than ε₂ in both, and no such range is 0.05 eV wide. Within that stretch it comes nearest at 1.00 eV, where ε is −59 + 38i across c and 17 + 33i along c."]}, "run_times": {"this_property": ["r²SCAN single point with independent-particle optics (8 atoms, 578 k-points, 289-point k-mesh for the optics, 108 bands, k·p interpolation between the k-points): 1.9 min on 4 vCPUs (Intel Xeon)."]}}